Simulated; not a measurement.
{"formula": "Rb2(C6HO4Cl2)2(C6H2O4Cl2)·6H2O", "space_group": "P-1", "property": "point defect", "of": {"defect": "H vacancy", "site": ["H", "2i", 0.0871, 0.2219, 0.4119]}, "method": {"name": "HSE06 supercell at one k-point, with the atoms held where r²SCAN+rVV10 left them after a search in PBEsol, and corrected for its size", "program": "VASP 6.6.1, with our DFT code for the band gap and the permittivities, and pydefect 0.10.1 for the correction"}, "notes": ["The study in r²SCAN has these doubts, which the hybrid hasn't tested. A second hole may bond the O that has lost its H to a neighbouring anion, and the search began from few such forms, if any. In our runs in r²SCAN, over fifteen H vacancies on O or N relaxed to such a bond, and most of those were positive up to 1 or 2 eV above the valence-band top. So here a stable positive charge may be missing, or its level too low.", "The remaining notes are on the crystal's structure and ground state.", "The gap in r²SCAN+rVV10 is typically 20 to 30% too narrow, by our tests."], "caution": "Some of these results are doubtful; see the notes after them.", "values": {"host_band_gap_eV": 2.03, "stable_charges": [0, -1], "further_charges_may_be_stable": true, "transition_levels": [{"charges": "0/-1", "above_valence_band_eV": null, "below_conduction_band_eV": null}]}, "structure": {"cell": {"a": 9.085, "b": 9.1, "c": 9.418, "alpha": 93.26, "beta": 97.67, "gamma": 117.9}, "sites": [["Rb", "2i", 0.1701, 0.2611, 0.0512], ["H", "2i", -0.0067, 0.3363, 0.5475], ["H", "2i", 0.0455, 0.9397, 0.7001], ["H", "2i", 0.0871, 0.2219, 0.4119], ["H", "2i", 0.162, 0.4857, 0.5195], ["H", "2i", 0.144, 0.0445, 0.3989], ["H", "2i", 0.2314, 0.4001, 0.7164], ["H", "2i", 0.3674, 0.5553, 0.8281], ["H", "2i", 0.433, 0.3697, 0.804], ["C", "2i", 0.3122, 0.7909, 0.1621], ["C", "2i", 0.312, 0.9444, 0.1365], ["C", "2i", 0.3334, 0.9862, 0.4679], ["C", "2i", 0.3564, 0.8362, 0.4933], ["C", "2i", 0.3688, 0.9141, 0.8174], ["C", "2i", 0.3713, 0.0689, 0.804], ["C", "2i", 0.4578, 0.7773, 0.1804], ["C", "2i", 0.4743, 0.1406, 0.4757], ["C", "2i", 0.4843, 0.1021, 0.1468], ["O", "2i", 0.0765, 0.1343, 0.3374], ["O", "2i", 0.1125, 0.3716, 0.5447], ["O", "2i", 0.1769, 0.952, 0.4414], ["O", "2i", 0.1826, 0.9565, 0.1061], ["O", "2i", 0.2282, 0.6986, 0.4847], ["O", "2i", 0.2446, 0.0901, 0.7807], ["O", "2i", 0.3087, 0.432, 0.8102], ["O", "2i", 0.4521, 0.6328, 0.1877], ["O", "2i", 0.4818, 0.2336, 0.1216], ["Cl", "2i", 0.1192, 0.6162, 0.1529], ["Cl", "2i", 0.1755, 0.7351, 0.7981], ["Cl", "2i", 0.4555, 0.3169, 0.4522]], "relaxed_in": "r²SCAN+rVV10", "starting_structure": "a measured one from the Crystallography Open Database"}, "ground_state": {"method": "r²SCAN+rVV10", "program": "our DFT code", "energy_above_hull_meV_per_atom": 216, "magnetic_order": "none"}, "notes_on_the_results": {"notes": ["Charges from +3 to −1 were calculated, in a supercell of 120 atoms whose images lie 9.4 Å apart. There, at one mean-value k-point, away from Γ, VASP relaxed seven defect structures with PBEsol, and then, with r²SCAN+rVV10, the best at each charge that the defect held. A relaxation stops, often at its first step in the second functional, once it is predicted to gain under 4 meV more in the first or 8 meV in the second, and that gain is counted. One that runs out of steps may have up to 50 meV left. The size correction (after Kumagai and Oba) uses a static permittivity of 5.1 to 8.7 by axis. Of three sites it is on the one that is lowest at a charge of +1, by 0.02 and 0.06 eV in PBEsol. Its other charges were started only there, and on another site its levels may differ. Of the eight sites that H has, only three were calculated.", "VASP then ran HSE06 on two of the defect's structures and on the perfect cell, with the atoms held. Those are the states that were stable in r²SCAN or might become so, and the hybrid hasn't tested any other charge. The valence-band top is the perfect cell's highest level, moved by r²SCAN's step from its k-point to the true top, and the gap of 2.0 eV is HSE06's by our DFT code.", "As the Fermi level rises through the gap, the defect's charge goes from 0 to −1. (0/−1) isn't settled: at a charge of 0, the search for a trapped hole found only one that has at most a quarter of its orbital on any one atom, and whose depth this method can't give. It isn't known whether the defect can turn positive.", "Counting from the valence-band top, the study from r²SCAN+rVV10's energies, in the same gap, has (0/−1) not settled.", "At a charge of −1, its nearest O (at first 0.99 Å away) moves by under 0.05 Å on average.", "These further numbers aren't settled. By HSE06's own states, at 0 and −1, (0/−1) lies 0.76 eV inside the valence band. The energy of a hole in a wide orbital depends on the cell. At its one k-point, the perfect crystal's highest filled level lies 0.04 eV below the valence-band top, and the hole gains up to 0.10 eV by exchange with itself.", "The remaining notes are on the crystal's structure and ground state.", "Its volume ends 7% smaller than in the measured structure from which it began.", "The crystal's strongest bonds, judged by their lengths, formed layers before its relaxation, and now form a three-dimensional network."], "on_the_method": {"known_error": "This sort of defect wasn't checked systematically, but donors' levels deeper than 0.1 eV were 0.3 eV from measured ones on average, and anion vacancies' 0.5 eV."}}, "run_times": {"this_property": ["Our DFT code, r²SCAN single point, 2 runs (60 atoms): 12 s (18 k-points) and 28 s (60 k-points) on 16 vCPUs (AMD EPYC).", "Our DFT code, r²SCAN single point with band energies, 3 runs (60 atoms): from 18 s (18 k-points, bands at 22 k-points) to 38 s (18 k-points, bands at 96 k-points) on 16 vCPUs, summing to 77 s.", "Our DFT code, HSE06 single point with band energies (60 atoms, 18 k-points, bands at 1 k-point): 6.0 min on 32 vCPUs (AMD EPYC).", "Our DFT code, r²SCAN DFPT Γ-point phonons, permittivity and Born charges with their ground state (60 atoms, 48 k-points, further k-points of its own for the field's response): 13 min on 16 vCPUs (AMD EPYC).", "pydefect, finite-size charge corrections, 33 runs: 3 to 10 s each on 4 vCPUs (AMD EPYC), summing to 3.2 min.", "Its runs, timed or not, include those on the perfect crystal, and the semilocal search for the defect's structures."]}}